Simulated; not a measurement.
{"material": "amorphous Nb₀.₆Ta₀.₄O₂.₅ on Ge", "family": "amorphous insulators on silicon, germanium and other cubic channels", "design": {"channel": "Ge", "host": "Nb", "guest": "Ta", "share": 0.4, "nitrogen": 0}, "what": "one cell of amorphous Nb₀.₆Ta₀.₄O₂.₅", "formula": "Nb17Ta11O70", "method": "Quenched from the melt with the learned potential PET-MAD, which also gave the vibrations, and relaxed with its cell in r²SCAN (our DFT code). The gap with vibrations is from one snapshot, so its difference from the gap at rest is noisy. A gap is at Γ. It passes over one filled level for every 20 anions, and up to as many empty ones that are spread over fewer than ten atoms. The number of empty levels that are passed over is 0 in r²SCAN, 0 in HSE06, and in dielectric-dependent PBE0 0 at rest and 1 in the snapshot. So those four gaps may not all end on the same level. With no empty level passed over in each, and the same filled ones, the gaps would be 3.40, 4.40, 5.06 and 4.73 eV. Our DFT code is version 0.2.0, and VASP is version 6.6.1, in our patched build r10. PET-MAD gives forces in two ways, as the gradient of its energy and by a quicker direct prediction, which needn't agree with it. This cell was quenched with the gradient, and the glasses in the method's own check against measurements with the direct forces. The optical permittivity is from r²SCAN in VASP.", "check_against_measurements": {"summary": "This method failed its check, against internal photoemission from one group on 12 channels and photoemission from seven groups on silicon. Between channels, a change in the insulator's conduction edge over the channel's valence edge was 0.68 eV off (root mean square), where 0.5 was allowed and predicting no change gives 0.70. A change of insulator was 0.69 eV off for electrons, against 0.64, and 0.87 for holes, against 0.92. Without silica, both were about twice as far off as predicting no change. Against internal photoemission, the conduction edges of insulators other than silica lay 0.5 eV too low on silicon, on average, and 0.5 eV too high on germanium. Barriers for holes were 0.7 eV too high on average, and Al₂O₃'s and HfO₂'s on silicon 0.9 to 2.3 eV too high. Nine of the alloy channels weren't compared, SiGe among them. The channel's gap, which the barrier for electrons subtracts, is unchecked, as are the density, the permittivity and the bonds.", "properties": {}}, "caveats": ["By our own rule, a cell is partly crystallised if its cations' strongest Bragg peak is over half a perfect crystal's. Glassy ones have 0.15 to 0.4 of it, and some lie between.", "The hybrid's gaps of these glasses can miss those of real films by about 2 eV either way. Silica's is 9.9 eV against a measured 8.9 (Afanas'ev and Stesmans, 2000)."], "quench_ps": 14.1, "partly_crystallised": false, "density_g_cm3": 5.054, "optical_permittivity_zz": 4.195, "gap_ev": {"r2scan": 3.397, "hse06": 4.404, "dielectric_dependent_pbe0": 5.065, "dielectric_dependent_pbe0_with_vibrations": 4.94}, "cations": {"Nb": {"anions_around": 5.235, "median_bond_angstrom": 1.93}, "Ta": {"anions_around": 5.818, "median_bond_angstrom": 1.961}}, "largest_force_left_ev_angstrom": 0.039, "structure_from_learned_potential": {"lattice_angstrom": [[11.583, 0.0, 0.0], [0.0, 11.583, 0.0], [0.0, 0.0, 11.583]], "sites_fractional": [["O", 0.1853, 0.6879, 0.74], ["O", 0.592, 0.6434, 0.0949], ["O", 0.6474, 0.9592, 0.1021], ["O", 0.1227, 0.297, 0.4367], ["Nb", 0.1699, 0.5841, 0.6273], ["O", 0.6327, 0.9697, 0.746], ["O", 0.9916, 0.228, 0.2401], ["Nb", 0.7539, 0.4176, 0.4763], ["Ta", 0.1567, 0.2253, 0.5847], ["O", 0.2657, 0.8597, 0.6019], ["O", 0.4734, 0.7875, 0.4915], ["Nb", 0.1002, 0.362, 0.2828], ["O", 0.6033, 0.3662, 0.0671], ["O", 0.6369, 0.7539, 0.6303], ["O", 0.8174, 0.5539, 0.0433], ["Nb", 0.492, 0.966, 0.1345], ["O", 0.2677, 0.4678, 0.6731], ["O", 0.4132, 0.7323, 0.728], ["Nb", 0.2971, 0.1911, 0.093], ["O", 0.4674, 0.4933, 0.2586], ["O", 0.7331, 0.1395, 0.3574], ["O", 0.2388, 0.5059, 0.9037], ["Ta", 0.2155, 0.6411, 0.9943], ["O", 0.9646, 0.986, 0.0237], ["Ta", 0.2859, 0.843, 0.7699], ["Nb", 0.5311, 0.3516, 0.2348], ["O", 0.6856, 0.3598, 0.2999], ["O", 0.435, 0.267, 0.1344], ["Nb", 0.8206, 0.2457, 0.2607], ["O", 0.1432, 0.9333, 0.7752], ["O", 0.3463, 0.6047, 0.0893], ["O", 0.414, 0.9348, 0.7948], ["O", 0.2961, 0.1409, 0.2612], ["Nb", 0.9706, 0.6496, 0.8015], ["Ta", 0.9078, 0.3585, 0.7476], ["Ta", 0.7018, 0.6513, 0.9686], ["O", 0.6361, 0.2107, 0.8409], ["O", 0.041, 0.3211, 0.6637], ["Nb", 0.5475, 0.824, 0.752], ["O", 0.1048, 0.8348, 0.3332], ["O", 0.25, 0.2537, 0.7208], ["O", 0.4907, 0.2461, 0.3559], ["Ta", 0.3015, 0.3714, 0.8235], ["Nb", 0.6391, 0.7246, 0.4656], ["Ta", 0.8132, 0.9375, 0.0788], ["O", 0.313, 0.7051, 0.312], ["O", 0.8124, 0.3282, 0.1237], ["O", 0.2681, 0.2752, 0.9539], ["O", 0.6062, 0.7688, 0.8873], ["O", 0.8188, 0.4245, 0.6256], ["O", 0.0137, 0.5544, 0.6624], ["O", 0.4366, 0.8168, 0.1457], ["O", 0.9668, 0.8996, 0.5123], ["O", 0.2724, 0.7739, 0.9283], ["O", 0.2975, 0.171, 0.5106], ["Ta", 0.3218, 0.8076, 0.4589], ["Nb", 0.379, 0.1062, 0.389], ["O", 0.8172, 0.6469, 0.834], ["O", 0.5113, 0.0626, 0.5005], ["Ta", 0.9088, 0.4215, 0.0246], ["O", 0.0541, 0.6667, 0.9372], ["O", 0.0825, 0.0872, 0.5994], ["O", 0.7651, 0.806, 0.4229], ["O", 0.4589, 0.3707, 0.8368], ["O", 0.5646, 0.6987, 0.3205], ["O", 0.878, 0.3516, 0.3906], ["O", 0.9783, 0.4588, 0.8679], ["O", 0.1498, 0.1118, 0.0967], ["O", 0.016, 0.4387, 0.1422], ["O", 0.976, 0.2534, 0.9808], ["O", 0.7694, 0.0291, 0.935], ["O", 0.2182, 0.3279, 0.192], ["O", 0.8894, 0.0006, 0.7381], ["O", 0.7938, 0.7892, 0.0256], ["O", 0.3871, 0.0583, 0.0474], ["O", 0.8566, 0.2126, 0.7613], ["Nb", 0.6365, 0.1564, 0.4885], ["Ta", 0.4638, 0.6577, 0.1938], ["O", 0.8781, 0.8927, 0.2322], ["O", 0.317, 0.9501, 0.3901], ["O", 0.7841, 0.3763, 0.8889], ["O", 0.6219, 0.5303, 0.8882], ["Nb", 0.62, 0.3661, 0.9113], ["O", 0.1344, 0.5111, 0.3375], ["Nb", 0.0132, 0.9435, 0.6703], ["Nb", 0.9384, 0.8276, 0.3686], ["O", 0.139, 0.6687, 0.1446], ["Nb", 0.9932, 0.1349, 0.0819], ["O", 0.9751, 0.7841, 0.7174], ["O", 0.2009, 0.6713, 0.4907], ["O", 0.9697, 0.6711, 0.3534], ["O", 0.4997, 0.0257, 0.2749], ["Nb", 0.7348, 0.0869, 0.792], ["O", 0.8366, 0.1073, 0.1582], ["O", 0.7252, 0.1168, 0.6065], ["O", 0.6995, 0.5686, 0.4647], ["Ta", 0.1418, 0.6738, 0.3036], ["O", 0.6359, 0.3224, 0.5244]]}, "structure_after_r2scan": {"lattice_angstrom": [[11.647, 0.181, -0.031], [0.181, 11.818, -0.026], [-0.031, -0.026, 11.197]], "sites_fractional": [["O", 0.195, 0.6809, 0.7387], ["O", 0.5942, 0.6498, 0.0916], ["O", 0.6575, 0.9535, 0.1113], ["O", 0.1177, 0.2897, 0.4489], ["Nb", 0.1756, 0.5794, 0.6223], ["O", 0.6167, 0.984, 0.7487], ["O", 0.9933, 0.2238, 0.2375], ["Nb", 0.7543, 0.415, 0.4822], ["Ta", 0.1522, 0.2151, 0.5954], ["O", 0.2556, 0.854, 0.5946], ["O", 0.4704, 0.7847, 0.4881], ["Nb", 0.0924, 0.3585, 0.2908], ["O", 0.5974, 0.3705, 0.0712], ["O", 0.6392, 0.7722, 0.6285], ["O", 0.8135, 0.5625, 0.0503], ["Nb", 0.5015, 0.9641, 0.1348], ["O", 0.2712, 0.4597, 0.6643], ["O", 0.4161, 0.7404, 0.7288], ["Nb", 0.2995, 0.1894, 0.0929], ["O", 0.4671, 0.4985, 0.2625], ["O", 0.7282, 0.1419, 0.3518], ["O", 0.2339, 0.5024, 0.8979], ["Ta", 0.2162, 0.6405, 0.9843], ["O", 0.9674, 0.9947, 0.0099], ["Ta", 0.2801, 0.8436, 0.7684], ["Nb", 0.5255, 0.3555, 0.2416], ["O", 0.6822, 0.3582, 0.3091], ["O", 0.4254, 0.2796, 0.1409], ["Nb", 0.8219, 0.244, 0.2611], ["O", 0.1336, 0.9269, 0.7784], ["O", 0.3576, 0.6095, 0.0722], ["O", 0.3999, 0.9408, 0.7907], ["O", 0.2997, 0.1434, 0.2625], ["Nb", 0.968, 0.6483, 0.7949], ["Ta", 0.9096, 0.3452, 0.766], ["Ta", 0.701, 0.6597, 0.9624], ["O", 0.6342, 0.2229, 0.8397], ["O", 0.052, 0.3135, 0.6938], ["Nb", 0.5413, 0.8373, 0.7494], ["O", 0.1131, 0.8193, 0.3381], ["O", 0.2656, 0.2476, 0.7181], ["O", 0.4876, 0.2479, 0.3674], ["Ta", 0.3044, 0.37, 0.8189], ["Nb", 0.6465, 0.7216, 0.4644], ["Ta", 0.8202, 0.9398, 0.0687], ["O", 0.318, 0.6989, 0.3023], ["O", 0.8077, 0.3294, 0.1249], ["O", 0.2716, 0.2785, 0.9537], ["O", 0.6033, 0.7798, 0.8884], ["O", 0.831, 0.4118, 0.6331], ["O", 0.0213, 0.5534, 0.6571], ["O", 0.4426, 0.8209, 0.1503], ["O", 0.965, 0.9052, 0.5043], ["O", 0.268, 0.7781, 0.9304], ["O", 0.2845, 0.1424, 0.517], ["Ta", 0.3208, 0.8049, 0.4485], ["Nb", 0.3798, 0.0971, 0.395], ["O", 0.8139, 0.6482, 0.8241], ["O", 0.5123, 0.0702, 0.5084], ["Ta", 0.9015, 0.4307, 0.0316], ["O", 0.0534, 0.6716, 0.9325], ["O", 0.0693, 0.0869, 0.6123], ["O", 0.775, 0.7916, 0.4152], ["O", 0.4601, 0.3814, 0.8349], ["O", 0.5715, 0.6936, 0.3204], ["O", 0.8801, 0.3461, 0.3931], ["O", 0.9716, 0.4672, 0.8767], ["O", 0.1523, 0.1168, 0.0849], ["O", 0.0029, 0.4397, 0.1605], ["O", 0.9746, 0.2628, 0.9708], ["O", 0.7618, 0.0362, 0.9362], ["O", 0.206, 0.323, 0.1941], ["O", 0.8738, 0.9914, 0.7348], ["O", 0.8007, 0.7951, 0.0124], ["O", 0.4004, 0.065, 0.0469], ["O", 0.8547, 0.2041, 0.7656], ["Nb", 0.6284, 0.1686, 0.4821], ["Ta", 0.4621, 0.6601, 0.1905], ["O", 0.8911, 0.895, 0.2257], ["O", 0.3233, 0.9461, 0.379], ["O", 0.7835, 0.3771, 0.8963], ["O", 0.6264, 0.5361, 0.8848], ["Nb", 0.6171, 0.375, 0.9112], ["O", 0.1364, 0.5016, 0.3544], ["Nb", 0.0037, 0.9412, 0.6707], ["Nb", 0.9434, 0.823, 0.3631], ["O", 0.147, 0.6458, 0.1418], ["Nb", 0.9943, 0.1406, 0.0712], ["O", 0.9747, 0.7798, 0.7082], ["O", 0.2116, 0.6649, 0.4848], ["O", 0.9754, 0.6662, 0.343], ["O", 0.507, 0.0266, 0.2783], ["Nb", 0.7252, 0.0936, 0.7878], ["O", 0.8433, 0.1094, 0.154], ["O", 0.719, 0.1236, 0.6031], ["O", 0.7036, 0.5668, 0.4804], ["Ta", 0.1429, 0.6578, 0.307], ["O", 0.6365, 0.3296, 0.5365]]}, "run_times": ["r²SCAN and HSE06 on the channel's crystal in our DFT code (8 atoms): 44 s on 16 vCPUs (Intel Xeon).", "melt and quench of the insulator on the channel with PET-MAD, 10 runs (223 atoms): 529 to 1,405 s each on 16 vCPUs (AMD EPYC, Intel Xeon).", "r²SCAN relaxation of the stack in our DFT code, 10 runs (223 atoms): 254 to 591 s each on 16 vCPUs (AMD EPYC, Intel Xeon).", "melt, quench and vibrations of the glass with PET-MAD, on its energy's gradient, 6 runs (98 atoms): 3,064 to 4,422 s each on 4 vCPUs (AMD EPYC).", "r²SCAN relaxation of the glass in our DFT code, 6 runs (98 atoms): 240 to 503 s each on 16 vCPUs (AMD EPYC, Intel Xeon).", "levels of the glass in our DFT code, once with HSE06 and twice with dielectric-dependent PBE0, 6 runs (98 atoms): 241 to 470 s each on 16 vCPUs (AMD EPYC, Intel Xeon)."]}